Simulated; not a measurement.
{"formula": "YPtIn", "space_group": "P-62m", "property": "optical response and colour of a metal", "method": {"name": "r²SCAN", "program": "dft", "known_error": "In our tests on 21 metals, its reflectance near 633 nm missed the measured one by 4 percentage points in the median, but by 19 to 28 in copper, TiN and AuAl₂, and in an earlier test by 38 in VN."}, "notes": ["The spectrum is that of independent particles, without local fields or spin–orbit coupling. The free electrons' damping isn't calculated, but taken as 0.1 eV. The transitions between bands are smeared by 0.1 eV, and their lifetimes, which would smooth peaks and dips, are left out.", "A reflectance is a flat surface's at normal incidence, and the colour is that of its mirror reflection in daylight. They and ε are means over polarisations. The film is free-standing and has that mean ε, and the sunlight is AM1.5G. The sphere is far smaller than the wavelength, and a value for a range is a mean over photon energy. The dip is the lowest clear local minimum from 390 to 750 nm, and its place is only rough.", "The lowest plasmon is taken as the first energy at which ε₁ rises through zero with an ε₂ under 2, or under 5 if that zero is sharp. The strongest peak of energy loss can lie far higher. Over 8 eV ε₁ often grazes zero, so the plasmon can be many eV wide, and another zero could have counted. Its energy hasn't been tested against measurement."], "caution": "The crystal's structure or ground state is in some doubt; see the notes after the results.", "structure": {"cell": {"a": 7.64, "c": 3.86}, "sites": [["Y", "3f", 0.4065, 0, 0], ["Pt", "1a", 0, 0, 0], ["Pt", "2d", "1/3", "2/3", 0.5], ["In", "3g", 0.7403, 0, 0.5]], "relaxed_in": "r²SCAN", "starting_structure": "a calculated one from the Materials Project"}, "values": {"unscreened_plasma_energy_of_free_electrons_eV": 3.94, "least_unscreened_plasma_energy_over_polarisations_eV": 3.18, "polarisation_of_plasmon_and_onset": "along c", "lowest_plasmon_eV": 13.93, "interband_onset_eV": null, "reflectance_percent": {"450 nm": 51, "550 nm": 49, "633 nm": 48, "650 nm": 48}, "permittivity_at_633_nm": {"ε1": 4.1, "ε2": 18}, "dip_in_reflectance": {"wavelength_nm": 410, "reflectance_percent": 42}, "interband_ε2": {"0.5 eV": 34, "0.75 eV": 23, "1 eV": 22, "1.25 eV": 19, "1.5 eV": 18, "2 eV": 17, "3 eV": 11, "5 eV": 7.9}, "colour_CIELAB": {"L*": 76, "a*": -1, "b*": -1, "C*": 1}, "sunlight_absorbed_by_an_opaque_piece_percent": 46, "daylight_through_a_10_nm_film_percent": 25, "width_of_hyperbolic_range_eV": 0.0, "absorption_of_a_small_sphere_in_water_um2_per_um3": {"400 to 700 nm": 16, "700 to 1350 nm": 7.3}, "mean_interband_ε2_from_800_to_2500_nm": 22}, "ground_state": {"method": "r²SCAN", "program": "dft", "energy_above_hull_meV_per_atom": 0, "magnetic_order": "none"}, "notes_on_the_results": {"notes": ["The free electrons' plasma energy is 3.94 eV (3.2 across c and 5.1 along c). The plasmon is given for light polarised along c, where the crystal conducts best. That polarisation's ε₁ first rises through zero at 1.50 eV, but with an ε₂ of 10 that is too damped to count as a plasmon. The lowest zero that is sharp, or has little loss, is the plasmon at 13.93 eV.", "For light polarised along c, the ε₂ of the transitions between bands is already over 1 at 0.3 eV, the lowest energy that is looked at, so no onset is given. A clear window, in which it stays under 1 just above the plasmon, is looked for only where the plasmon lies under 5 eV.", "At 633 nm, depending on the polarisation, it reflects 49% across c and 46% along c, a contrast of 3 points.", "Between 0.5 and 5 eV, a small sphere of it in water absorbs with its most prominent peak at 1.60 eV, where its cross-section for each volume is 10 μm² per μm³ and ε is 2.7 + 9.8i for the polarisation that absorbs most. By 5 eV that cross-section has risen further, to 65. The sphere's plasmon needs ε₁ near −3.5 and a small ε₂.", "From 0.80 eV to 1.43 eV, ε₁ is negative for one polarisation and positive for another, and that is the widest of several such stretches. But to count as hyperbolic it has to be larger in size than ε₂ in both, and no such range is 0.05 eV wide. Within that stretch it comes nearest at 1.28 eV, where ε is 6.9 + 25i across c and −6.6 + 11i along c.", "The remaining notes are on the crystal's structure and ground state.", "Learned potentials relaxed some other structures of this formula and put them higher, and DFT didn't calculate them, so one may still be lower."]}, "run_times": {"this_property": ["r²SCAN single point with independent-particle optics (9 atoms, 396 k-points, 86 empty bands): 28 min on 4 vCPUs (AMD EPYC)."]}}